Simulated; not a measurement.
{"formula": "Sr6Pt2N", "space_group": "P2_1/c", "property": "relaxed structure and formation energy", "method": {"name": "r²SCAN", "program": "our DFT code", "known_error": "On alloys and other crystals with few anions or none in our tests, it missed measured formation enthalpies by 0.05 eV per atom and volumes by 1.5% on average. Its competing phases and elements may have used any of our builds. Put on one zero, their energies agreed within 0.13 meV per atom in nine of ten, but about one magnetic run in fifty ended in another state."}, "notes": ["A learned potential took the relaxation's first steps, and DFT finished it. No distortion of lower symmetry was looked for, except any that an order of spins or orbitals brings, so the crystal may be unstable against one.", "The values with spin–orbit coupling rest on a further run, with no atom moved. All the others leave it out. In our tests on six compounds, our DFT code and VASP differed by 0.01 eV per atom on average in the coupling's effect on the formation energy.", "The hull is built from a list of measured and predicted phases of these elements, in the same method. Most of those were relaxed by a learned potential and then loosely by DFT, which in a few left the potential's cell as it was.", "In our tests the cohesive energies of 22 transition metals missed by 0.4 eV per atom on average, and a compound carries its elements' errors in proportion.", "The states at the Fermi level are averaged over about 0.1 eV.", "A label such as Sr1 counts that element's sites, in the structure's order.", "The formation energy is relative to fcc Sr (ferromagnetic in r²SCAN, unlike the real metal; the moments lower that metal by about 8 meV per Sr atom), fcc Pt and N₂ molecules.", "Our list of phases has no other structure of this formula, so none was compared."], "structure": {"cell": {"a": 7.063, "b": 8.006, "c": 12.184, "beta": 124.74}, "sites": [["Sr", "4e", 0.1144, 0.0398, 0.2388], ["Sr", "4e", 0.2111, 0.7046, 0.0609], ["Sr", "4e", 0.3654, 0.1532, 0.0619], ["Pt", "4e", 0.2883, 0.1089, 0.7499], ["N", "2a", 0, 0, 0]], "relaxed_in": "r²SCAN", "before_relaxation": {"source": "a calculated one from the Alexandria database", "space_group": "P2_1/c", "cell": {"a": 7.073, "b": 8.031, "c": 12.257, "beta": 124.33}, "sites": [["Sr", "4e", 0.1117, 0.039, 0.2378], ["Sr", "4e", 0.2143, 0.7038, 0.0614], ["Sr", "4e", 0.3653, 0.1561, 0.0613], ["Pt", "4e", 0.2903, 0.1084, 0.7503], ["N", "2a", 0, 0, 0]]}}, "values": {"formation_energy_eV_per_atom": -0.672, "energy_above_hull_meV_per_atom": 31, "cohesive_energy_eV_per_atom": 3.66, "band_gap_eV": 0.0, "states_at_fermi_level_per_eV_per_atom": 0.48, "unenhanced_sommerfeld_coefficient_mJ_per_K2_per_mol_of_atoms": 1.13, "density_g_per_cm3": 5.46, "volume_Å3_per_atom": 31.45, "magnetic_order": "none", "formation_energy_with_spin_orbit_eV_per_atom": -0.644, "band_gap_with_spin_orbit_eV": 0.0, "states_at_fermi_level_with_spin_orbit_per_eV_per_atom": 0.47, "dimensions_of_bonding": 3, "is_polar": false, "nearest_neighbours_Å": {"Sr–N": 2.55, "Sr–Pt": 3.04}, "neighbours": {"Sr1": "1 N at 2.56 Å and 2 Pt at 3.04 and 3.16 Å", "Sr2": "1 N at 2.67 Å and 3 Pt (1 at 3.24, 1 at 3.28 and 1 at 3.48 Å)", "Sr3": "1 N at 2.55 Å and 3 Pt (1 at 3.04, 1 at 3.25 and 1 at 3.54 Å)", "Pt": "8 Sr at 3.04 to 3.54 Å", "N": "6 Sr (2 at 2.55, 2 at 2.56 and 2 at 2.67 Å) [NSr₆ octahedron]"}, "shortest_distances_of_other_pairs_Å": {"Sr–Sr": 3.6}, "lowest_mixture_of_other_formulas": [{"formula": "Sr2Pt", "space_group": "Fm-3m", "share_of_atoms": 0.667, "formation_energy_eV_per_atom": -0.714, "structure_is_from": "Alexandria"}, {"formula": "Sr2N", "space_group": "R-3m", "share_of_atoms": 0.333, "formation_energy_eV_per_atom": -0.683, "structure_is_from": "the Materials Project"}], "energy_above_that_mixture_meV_per_atom": 31}, "notes_on_the_results": {"notes": ["The relaxed crystal is itself among the listed phases, one from Alexandria.", "No moments survive from a start with parallel spins. The first, coarse run had moments, which died in the relaxation."]}, "run_times": {"relaxation_and_ground_state": ["The learned potential PET-MAD, first guess at the structure, which DFT may not use (18 atoms): 14 s on 4 vCPUs (AMD EPYC).", "Our DFT code, r²SCAN single point (18 atoms, 24 k-points, spin-polarised): 65 s on 4 vCPUs (AMD EPYC).", "Our DFT code, r²SCAN single point, 3 runs (18 atoms): from 10 s (60 k-points, light settings) to 21 s (60 k-points, spin-polarised, light settings) on 16 vCPUs (AMD EPYC), summing to 50 s.", "Our DFT code, r²SCAN relaxation, 2 runs (18 atoms, 72 k-points, spin-polarised, 4 steps): 68 to 70 s each on 16 vCPUs (AMD EPYC).", "Our DFT code, r²SCAN single point with band energies (18 atoms, 90 k-points, bands at 133 k-points): 28 s on 16 vCPUs (AMD EPYC).", "Our DFT code, r²SCAN single point with density of states (18 atoms, 36 k-points, 288-point k-mesh for the density of states): 22 s on 16 vCPUs (AMD EPYC).", "Our DFT code, r²SCAN+SOC single point with density of states (18 atoms, 36 k-points, 288-point k-mesh for the density of states): 82 s on 16 vCPUs (AMD EPYC).", "Together these used 91 vCPU-minutes."]}}